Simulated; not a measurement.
{"formula": "Ni3Pt12Cu", "space_group": "P4/mmm", "property": "magnetic moments under pressure", "method": {"name": "r²SCAN, from cells of slightly less and more volume with the shape and atoms relaxed, at 0 K", "program": "dft", "known_error": "In our tests of r²SCAN on three strongly magnetic metals, the net moment's fall with pressure was within 12% of the measured one in two of them, but three times too small in YFe₂, and in 29 crystals whose d ln m/d ln V was 1 or more, another meta-GGA found no magnetic order in half, and typically differed by a factor of two in the rest."}, "notes": ["The values leave out spin–orbit coupling.", "The remaining notes are on the crystal's structure and ground state.", "r²SCAN can give a metal moments that are too large, or that the real one lacks, and can choose the wrong order."], "caution": "Some of these results are doubtful; see the notes after them.", "values": {"log_moment_slope_with_log_volume": 0.93, "hydrostatic_bulk_modulus_GPa": 250}, "structure": {"cell": {"a": 3.857, "c": 15.4}, "sites": [["Ni", "1a", 0, 0, 0], ["Ni", "2g", 0, 0, 0.2494], ["Pt", "1c", 0.5, 0.5, 0], ["Pt", "1d", 0.5, 0.5, 0.5], ["Pt", "2h", 0.5, 0.5, 0.2496], ["Pt", "4i", 0, 0.5, 0.125], ["Pt", "4i", 0, 0.5, 0.374], ["Cu", "1b", 0, 0, 0.5]], "relaxed_in": "r²SCAN", "starting_structure": "a calculated one from the Alexandria database"}, "ground_state": {"method": "r²SCAN", "program": "dft", "energy_above_hull_meV_per_atom": 12, "magnetic_order": "antiferromagnetic"}, "notes_on_the_results": {"notes": ["With 2% less and more volume (steps of 0.02 in ln V), and the shape and atoms relaxed, in the same magnetic order, the pressure changes by +5.27 and −4.73 GPa, which is a bulk modulus of 250 GPa. Each 1% of volume changes a by 0.33% and c by 0.33%.", "The integral of the spin density's size, which is 0.26 μB per atom, changes by −1.94% when squeezed and by +1.77% when stretched, so d ln m/d ln V is 0.93.", "Its elastic constants didn't settle whether the structure is mechanically stable, and these results are for it with its symmetry kept."]}, "run_times": {"this_property": ["r²SCAN relaxation in a fixed cell, 7 runs (32 atoms, 243 k-points, spin-polarised): from 83 s (1 step) to 2.9 min (3 steps) on 16 vCPUs (Intel Xeon), summing to 14 min."]}}